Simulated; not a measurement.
{"formula": "Na2CuH3", "space_group": "Cmce", "property": "point defect", "of": {"defect": "H vacancy", "site": ["H", "8f", 0, 0.1553, 0.9456]}, "method": {"name": "DD-RSH-CAM supercell at one k-point, with the atoms held where r²SCAN left them after a search in PBEsol, and corrected for its size", "program": "VASP 6.6.1, with our DFT code for the band gap and the permittivities, and pydefect 0.10.1 for the correction", "known_error": "Seven anion vacancies' levels were 0.2 eV from measured ones on average."}, "notes": ["The remaining notes are on the crystal's structure and ground state.", "The gap in r²SCAN is typically 20 to 30% too narrow, by our tests."], "caution": "Some of these results are doubtful; see the notes after them.", "values": {"host_band_gap_eV": 4.8, "stable_charges": [1, 0, -1], "further_charges_may_be_stable": true, "transition_levels": [{"charges": "+1/0", "above_valence_band_eV": 2.56, "below_conduction_band_eV": 2.24}, {"charges": "0/-1", "above_valence_band_eV": 3.4, "below_conduction_band_eV": 1.4}]}, "structure": {"cell": {"a": 5.058, "b": 9.865, "c": 11.423}, "sites": [["Na", "8f", 0, 0.0472, 0.1527], ["Na", "8f", 0, 0.1508, 0.5708], ["Cu", "8f", 0, 0.2462, 0.3298], ["H", "8e", 0.25, 0.303, 0.25], ["H", "8f", 0, 0.0868, 0.366], ["H", "8f", 0, 0.1553, 0.9456]], "relaxed_in": "r²SCAN", "starting_structure": "a guess, made by putting other elements into another crystal's structure, and relaxing or resizing it with learned potentials"}, "ground_state": {"method": "r²SCAN", "program": "our DFT code", "energy_above_hull_meV_per_atom": 0, "magnetic_order": "none"}, "notes_on_the_results": {"notes": ["Charges from +1 to −1 were calculated, in a supercell of 96 atoms whose images lie 10.1 Å apart. There, at one mean-value k-point, away from Γ, VASP relaxed seven defect structures with PBEsol, and then, with r²SCAN, the best at each charge that the defect held. A relaxation stops, often at its first step in the second functional, once it is predicted to gain under 4 meV more in the first or 8 meV in the second, and that gain is counted. One that runs out of steps may have up to 50 meV left. The size correction (after Kumagai and Oba) uses a static permittivity of 9.9 to 12.4 by axis. Of three sites it is on the one that is lowest at a charge of +1, by 0.06 and 0.15 eV in PBEsol. Its other charges were started only there, and on another site its levels may differ.", "VASP then ran DD-RSH-CAM on three of the defect's structures and on the perfect cell, with the atoms held. Those are the states that were stable in r²SCAN or might become so, and the hybrid hasn't tested any other charge. The valence-band top is the perfect cell's highest level, moved by r²SCAN's step from its k-point to the true top, and the gap of 4.8 eV is DD-RSH-CAM's by our DFT code. DD-RSH-CAM's share of exact exchange falls from 100% at short range to 24% at long range, which is the inverse of the crystal's electronic permittivity, and is half way between at 0.4 Å. In our tests DD-RSH-CAM gives Cu₂O its measured gap, but makes those of CuCl, CuBr and CuI 0.5 to 0.8 eV too wide.", "As the Fermi level rises through the gap, the defect's charge seems to go from +1 to 0, then −1. (+1/0) lies 2.56 eV above the valence-band top and 2.24 eV below the conduction-band bottom. (0/−1) lies 3.40 eV above the valence-band top and 1.40 eV below the conduction-band bottom.", "Counting from the valence-band top, the study from r²SCAN's energies, in HSE06's gap of 3.6 eV, has (+1/0) at 1.75 eV; (0/−1) at 2.58 eV. That puts (+1/0) 1.90 eV and (0/−1) 1.06 eV below HSE06's conduction-band bottom.", "At a charge of +1, its nearest Cu (at first 1.64 Å away) moves about 0.35 Å outwards. At a charge of 0, with one unpaired electron and 31% of the atoms' spin on one Cu and one Na, its nearest Cu (at first 1.64 Å away) moves about 0.2 Å outwards. At a charge of −1, its nearest Cu (at first 1.64 Å away) moves about 0.05 Å inwards.", "The study in r²SCAN has these doubts, which the hybrid hasn't tested. A separate search, for the crystal's doping limits, found this defect lower, with a formation energy at the valence-band top of 3.37 eV at a charge of −1, though perhaps on another site. So a stable charge or a level may be missing or wrong here.", "The remaining notes are on the crystal's structure and ground state.", "Learned potentials relaxed some other structures of this formula and put them higher, and DFT didn't calculate them, so one may still be lower."]}, "run_times": {"this_property": ["Our DFT code, r²SCAN DFPT permittivity and Born charges with their ground state (24 atoms, 81 k-points, further k-points of its own for the field's response): 13 s on 16 vCPUs (AMD EPYC).", "Our DFT code, RPA@r²SCAN dielectric matrix at one q-point with its ground state (24 atoms, 3 k-points, 1,189 empty bands, 150 eV screening cutoff): 15 s on 16 vCPUs (AMD EPYC).", "Our DFT code, DD-RSH-CAM single point (24 atoms, 30 k-points): 55 s on 16 vCPUs (Intel Xeon).", "Our DFT code, DD-RSH-CAM's screened stand-in single point with band energies (24 atoms, 30 k-points, bands at 2 k-points): 68 s on 16 vCPUs (Intel Xeon).", "Our DFT code, r²SCAN single point (24 atoms, 30 k-points): 9 s on 4 vCPUs (Intel Xeon).", "Our DFT code, HSE06 single point with band energies (24 atoms, 30 k-points, bands at 2 k-points): 54 s on 16 vCPUs (AMD EPYC).", "Our DFT code, r²SCAN single point with band energies (24 atoms, 108 k-points, bands at 4 k-points): 18 s on 4 vCPUs (Intel Xeon).", "Our DFT code, r²SCAN DFPT Γ-point phonons, permittivity and Born charges with their ground state (24 atoms, 81 k-points, further k-points of its own for the field's response): 84 s on 16 vCPUs (Intel Xeon).", "pydefect, finite-size charge corrections, 8 runs: 2 to 5 s each on 4 vCPUs, summing to 23 s.", "Its runs, timed or not, include those on the perfect crystal, and the semilocal search for the defect's structures."]}}